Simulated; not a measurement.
{"film": "amorphous In–Ga–Zn oxide (In:Ga:Zn = 1:1:4)", "defect": "an oxygen vacancy", "method": "Plane-wave PAW DFT in VASP 6.6.1, with the potentials In_d, Ga_d_GW, Zn, O and H, at 450 eV, in a periodic amorphous cell of about 72 metal atoms, made self-consistent at the one k-point (¼, ¼, ¼). Each run begins with a rough one in PBEsol, which in a charged cell gives a BRMIX warning, as it starts from neutral atoms. Every run is a single point at a structure that r²SCAN relaxed in our DFT code, in a cell that a learned potential had quenched. A defect's structure is a minimum from a search about one site. It needn't be the lowest there, nor its charge the stable one. The cell has one defect for about 100 O, and a uniform background cancels any charge. Its O are matched to the perfect film's by the least movement, which also names any vacant site, and a distance from the defect is from the nearest of that site and its H. The O K edge is the absorption of X-rays by one O's 1s electron, in the dipole approximation, as the mean of three polarisations. The cell is made self-consistent, without spin, with a whole 1s electron or half of one taken from that O and from the cell, in the meta-GGA r²SCAN or LAK. With that density held, the empty levels are found at four special k-points. A line's energy is its level, plus the cost in total energy of the whole hole in the same functional, plus one constant for each method, which puts crystalline ZnO's highest peak at 537.6 eV, the median of seven published spectra, which span 1.1 eV. Lines are Gaussians, 1 eV wide at half height, and there are no vibrations or excitations of a second electron. Everything is for 528 to 548 eV. The edge is where the cross-section first reaches 0.25 Mb, the mean energy is weighted by it, and a peak is a maximum that stands out by 3% of the highest. An initial-state shift is the depth of r²SCAN's 1s level with no hole, less the mean in the perfect cell. For that, the levels of the half of the atoms that lie furthest from the defect are aligned with the perfect cell's. The O is the hydroxyl's, or at a vacancy the one within 4 Å whose level the vacancy changes most, up or down. It's compared with the O at the same site of the perfect film. A film's spectrum would be the mean over all its O. In, Ga and Zn count as bonded to O within 2.65, 2.35 and 2.5 Å, and to H within 2.45, 2.2 and 2.25, and H to O within 1.3.", "film's_making": "The film is modelled by 6 cubic, periodic and stoichiometric cells of 156 atoms, with no surface and no hydrogen of their own. A learned potential cooled each from a melt, at 10 K/ps from 1,900 to 700 K, at no pressure. 2 more of this film's cells were dropped for beginning to crystallise. r²SCAN relaxed the cells to zero pressure, though a cube keeps a shear stress of about 1 GPa, and aged them: it put a vacancy (neutral, and +2) or a proton at each O, or a hydride beside each metal atom, relaxed, undid that and relaxed again, and kept any form that was over 0.04 eV lower with no O–O or metal–metal bond. A wider search can still find lower ones. A sputtered or ALD film isn't made so, and its structure may differ.", "known_errors": "At three sites in r²SCAN with a whole hole, a 3×3×3 mesh in place of the four k-points changed the cross-section by 1% on average, and moved the edge and peaks by at most 0.1 eV, though a faint peak can come or go. No larger cell was tried, and no second code has repeated a spectrum.", "lab_check": "Six measured peaks of crystalline β-Ga₂O₃, In₂O₃ and Mg(OH)₂ were compared with our nearest ones. On the scale that we had fixed beforehand, from the highest peaks of ZnO and MgO, r²SCAN's with a whole hole were 1.0 eV off on average, or 30% of the peaks' spacing, which misses our bar of 15%. That matched different peaks of MgO, so after seeing the spectra we set the scale here on ZnO alone. On it the miss is 0.5 eV (15%) with a whole hole in either functional, which is no fresh test. Half a hole does as well on the oxides, but gives no separate first peak in the hydroxide. The heights weren't checked, and we found no measured spectrum of a film like these or of a defect.", "series": "O K edges: oxygen vacancies in amorphous In–Ga–Zn oxide (In:Ga:Zn = 1:1:4)", "cell": {"name": "cell 3, site 113", "atoms_with_no_defect": "In12 Ga12 Zn48 O84", "side_Å": 12.46, "film's_density_g/cm³": 5.7}, "charge": "0", "metals_about_the_vacant_site_in_the_perfect_film": "GaZn3", "atoms_within_4_Å_of_the_defect_or_described_below,_by_their_numbers_in_this_cell,_xyz_in_Å": "the vacant site: 0.00 0.00 0.00; Zn 41: 1.14 -0.03 -1.01; Ga 13: -1.28 0.28 -0.83; Zn 65: 1.17 0.29 1.80; O 121: 1.29 -1.55 1.37; Zn 40: -0.52 -2.05 1.49; O 134: 2.52 0.64 0.32; O 78: -2.24 1.56 0.39; O 84: -0.59 1.27 2.41; Zn 64: -0.66 2.67 0.73; O 72: 1.45 2.00 -1.69; O 87: -0.91 -2.87 -0.35; O 152: -2.15 -1.06 1.87; O 82: 1.78 -1.55 -2.02; O 124: -2.85 -0.74 -1.08; O 108: -1.60 1.70 -2.16; Zn 54: 0.81 -3.03 -1.20; Ga 22: -2.41 0.74 2.26; Zn 43: 2.29 2.58 0.03; O 81: 1.09 3.14 1.43; Zn 51: -3.33 -1.80 0.59; Zn 57: -2.32 -2.53 -1.77", "about_this_form": ["The film doesn't go back once this defect is undone, so its changes include a lasting rearrangement."], "O": "atom 84", "is": "the most changed O within 4 Å", "neighbours_(and_how_many_O_each_metal_has)": "Ga at 1.90 Å (5 O), In at 2.10 Å (6 O), Zn at 2.11 Å (4 O), Zn at 2.20 Å (4 O)", "from_the_defect_Å": 2.79, "in_the_perfect_film": "Ga at 1.83 Å (5 O), Zn at 1.95 Å (4 O), In at 2.06 Å (6 O)", "moved_from_there_Å": 0.73, "initial-state_shift_in_r²SCAN_eV": 0.06, "of_which_the_change_from_the_perfect_film_eV": 0.44, "absorption_in_the_perfect_film": {"cross-section_in_Mb_at_every_0.5_eV_from_528_eV": {"r²SCAN, whole hole": "0.00 0.00 0.00 0.00 0.00 0.01 0.04 0.11 0.21 0.36 0.64 1.00 1.15 0.99 0.75 0.61 0.56 0.58 0.55 0.49 0.55 0.65 0.68 0.73 0.76 0.73 0.67 0.60 0.53 0.49 0.43 0.36 0.33 0.34 0.42 0.46 0.43 0.38 0.37 0.44 0.48", "r²SCAN, half a hole": "0.00 0.00 0.00 0.00 0.01 0.04 0.09 0.15 0.23 0.37 0.60 0.88 1.07 1.04 0.90 0.75 0.72 0.70 0.57 0.55 0.66 0.70 0.71 0.79 0.87 0.91 0.89 0.78 0.67 0.61 0.52 0.44 0.41 0.47 0.53 0.51 0.45 0.42 0.47 0.54 0.53", "LAK, whole hole": "0.00 0.00 0.00 0.00 0.00 0.01 0.05 0.11 0.22 0.39 0.72 1.05 1.13 0.93 0.68 0.56 0.54 0.56 0.52 0.46 0.53 0.61 0.63 0.68 0.73 0.71 0.66 0.59 0.51 0.47 0.42 0.35 0.33 0.34 0.41 0.45 0.43 0.38 0.37 0.44 0.47"}, "peaks_in_eV_(and_Mb)": {"r²SCAN, whole hole": "534.0 (1.15), 539.9 (0.76), 545.5 (0.46)", "r²SCAN, half a hole": "534.1 (1.08), 540.6 (0.91), 545.1 (0.53)", "LAK, whole hole": "533.8 (1.14), 540.1 (0.73), 545.5 (0.45)"}, "edge_eV": {"r²SCAN, whole hole": 532.16, "r²SCAN, half a hole": 532.09, "LAK, whole hole": 532.11}, "mean_energy_eV": {"r²SCAN, whole hole": 539.0, "r²SCAN, half a hole": 539.24, "LAK, whole hole": 538.96}}, "absorption_with_the_defect": {"cross-section_in_Mb_at_every_0.5_eV_from_528_eV": {"r²SCAN, whole hole": "0.00 0.00 0.00 0.00 0.00 0.02 0.05 0.11 0.23 0.56 0.97 1.12 1.10 0.93 0.74 0.59 0.57 0.59 0.59 0.55 0.49 0.50 0.62 0.72 0.74 0.77 0.73 0.65 0.56 0.46 0.40 0.37 0.36 0.37 0.39 0.43 0.42 0.39 0.37 0.36 0.35", "r²SCAN, half a hole": "0.00 0.00 0.00 0.00 0.02 0.05 0.09 0.15 0.31 0.62 0.87 1.03 1.13 1.06 0.87 0.77 0.77 0.75 0.67 0.59 0.54 0.60 0.69 0.74 0.85 0.92 0.90 0.87 0.74 0.58 0.50 0.46 0.45 0.47 0.51 0.52 0.48 0.44 0.42 0.40 0.39", "LAK, whole hole": "0.00 0.00 0.00 0.00 0.00 0.02 0.06 0.12 0.26 0.64 1.01 1.10 1.04 0.88 0.68 0.55 0.55 0.58 0.56 0.52 0.46 0.47 0.58 0.68 0.70 0.74 0.70 0.62 0.55 0.46 0.40 0.38 0.37 0.36 0.38 0.42 0.41 0.38 0.36 0.36 0.35"}, "peaks_in_eV_(and_Mb)": {"r²SCAN, whole hole": "533.6 (1.13), 540.5 (0.77), 545.7 (0.43)", "r²SCAN, half a hole": "534.0 (1.13), 540.5 (0.92), 545.3 (0.52)", "LAK, whole hole": "533.4 (1.10), 536.5 (0.58), 540.5 (0.74), 545.7 (0.42)"}, "edge_eV": {"r²SCAN, whole hole": 532.05, "r²SCAN, half a hole": 531.88, "LAK, whole hole": 531.97}, "mean_energy_eV": {"r²SCAN, whole hole": 538.75, "r²SCAN, half a hole": 538.92, "LAK, whole hole": 538.72}}, "change_from_the_perfect_film_eV": {"edge": {"r²SCAN, whole hole": -0.11, "r²SCAN, half a hole": -0.22, "LAK, whole hole": -0.14}, "mean energy": {"r²SCAN, whole hole": -0.25, "r²SCAN, half a hole": -0.32, "LAK, whole hole": -0.25}}, "run_times": ["r²SCAN ground state, with core levels and field gradients, in VASP, 2 runs (155 to 156 atoms): 420 to 456 s each on 16 vCPUs (AMD EPYC).", "r²SCAN single point with a core hole, and its absorption at that density, in VASP, 2 runs (155 to 156 atoms): 1,816 to 2,260 s each on 16 vCPUs (AMD EPYC, Intel Xeon).", "r²SCAN single point with half a core hole, and its absorption at that density, in VASP, 2 runs (155 to 156 atoms): 1,889 to 2,408 s each on 16 vCPUs (AMD EPYC, Intel Xeon).", "LAK single point with a core hole, and its absorption at that density, in VASP, 2 runs (155 to 156 atoms): 1,274 to 1,883 s each on 16 vCPUs (AMD EPYC, Intel Xeon).", "LAK ground state, with core levels and field gradients, in VASP, 2 runs (155 to 156 atoms): 532 to 704 s each on 16 vCPUs (AMD EPYC)."]}